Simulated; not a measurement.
{"step": "cyclo[CH2CH2CH2CH2CH2CH2CHCH]* → cyclo[CH2CH2CH2CHCH2CH2CHCH]* + H*", "face": "Rh(100)", "about": "Part of a network of reactions for the thermal atomic layer deposition of Rh on itself. The slab was cut from the crystal at rev-vdW-DF2's lattice (a = 3.811 Å), and is 7.6 Å thick, with its lowest 60% of atoms held. In rev-vdW-DF2 its surface energy is 14% above that of the lowest face that was tried, (111). In rev-vdW-DF2's tests of this slab with Cl, CO and an adatom, a finer k-mesh than the energies' moved an energy of adsorption by up to 0.01 eV (0.6%), a wider cell (where the site was the same) by 0.007 eV (0.4%), and more held layers by 0.02 eV (1.1%), where the percentages are of those energies' mean size.", "method": "Plane-wave PAW DFT in our DFT code. rev-vdW-DF2 made the structures and vibrations, from starts that learned potentials proposed, and r²SCAN+rVV10, optB88-vdW and RPBE are single points on those structures. optB88-vdW is close kin to rev-vdW-DF2, so their agreement shows little, and RPBE has no dispersion, so it binds large fragments too weakly. A star marks what is adsorbed. Each fragment is alone in its cell on a clean face, where a film that grows is crowded and rough. Energies are electronic, with no zero-point energy unless they say so. The slab is Rh80, with its lowest 48 atoms held, in a cell of 1.16 nm² by 25 Å, with a dipole correction. Its k-mesh is 2×2 shifted for structures and 3×3 for energies, which are extrapolated from a Gaussian smearing of 0.2 eV. Each energy had a search for lower electronic states. rev-vdW-DF2's also tested for a magnet, and the other methods have spin only where it found one. Wavenumbers are with the slab held still, so by the reduced mass the stretch of a bond to one of its atoms is too low, by up to about half where that atom is much the lighter. Reactants and products are each at their lowest found, and apart, from runs that aren't among those timed here. Free molecules and solids were relaxed in rev-vdW-DF2 too, in cells and meshes of their own, and each method has one cutoff for them and the slab. Atoms count as bonded within 1.22 times the sum of their covalent radii plus 0.1 Å, and hollows of different stacking aren't told apart.", "search": "The learned potential PET-MAD began 18 scans and 40 guesses with the bonds half made, and refined the lowest, which it also tried at 24 other places. Another learned potential climbed from 32 copies of the lowest tops. DFT tried 4 of the lowest paths, and a lower one may exist. Moves between sites and conformers are taken to be faster than the step. One calculator jumped between all these structures, which is the likely cause of any warning on its trajectory's energy.", "known_errors": ["Against 15 barriers of small molecules on Ru, Rh, Ir and NiAl, derived from measurements (three are those of functionals that match molecular beams, one of them RPBE), the mean absolute error was 0.41 eV (46% of the mean size) in rev-vdW-DF2, 0.50 (55%) in r²SCAN+rVV10, 0.35 (39%) in optB88-vdW and 0.16 (18%) in RPBE. On average rev-vdW-DF2 put the 7 from the gas 0.56 eV (77%) too low, the 5 splittings on the surface 0.29 eV (31%) too low and the 3 recombinations 0.28 eV (22%) too high. In rev-vdW-DF2, 29 differences between them of over 0.2 eV (0.87 on average) were 58% off, and 86% had the right sign. So rev-vdW-DF2 missed our pass mark (0.2 eV and 25%, with differences under 50% off and 85% right in sign). RPBE met it. Trends between faces are barely tested. No measured case had a halogen, a precursor or a large ligand, or was on Mo or a silicide.", "A random 162 steps were searched again on PET-MAD alone, about three times as hard and from another seed. In rev-vdW-DF2 its top was over 0.1 eV lower (about 14% of a typical barrier) in 24, and that much higher in 11. Only 10 of the lower ones were converged saddles that lead to the products, and those were at most 0.5 eV lower.", "As a test of the program alone, VASP made r²SCAN+rVV10 single points on the same structures for 1099 steps of smaller fragments without spin. Its barriers differed from our DFT code's by a mean 0.004 eV (0.6% of their mean size), and by at most 0.03."], "outcome": "The top is a saddle that was converged on DFT's forces, with a negative curvature along its mode. DFT relaxations from its two sides gave the structures before and after it. Those could stop at 0.05 eV/Å, so either may be a shelf and no true minimum.", "top_above_the_reactants_eV": {"rev-vdW-DF2": 0.66, "r²SCAN+rVV10": 0.6, "optB88-vdW": 0.77, "RPBE": 1.32, "range": "0.72 eV, 86% of their mean size (0.17 eV without RPBE)"}, "top_above_the_free_molecule_eV": {"rev-vdW-DF2": -1.2, "r²SCAN+rVV10": -1.66, "optB88-vdW": -1.06, "RPBE": 0.96, "range": "2.62 eV, 215% of their mean size (0.60 eV without RPBE)", "signs": "differ, but only by RPBE's"}, "reaction_energy_eV": {"rev-vdW-DF2": 0.1, "r²SCAN+rVV10": -0.04, "optB88-vdW": 0.18, "RPBE": 0.81, "range": "0.85 eV, 301% of their mean size (0.22 eV without RPBE)", "signs": "differ"}, "rates": {"about": "By transition-state theory, at kT/h over the highest in free energy of the top and the two sides, with no tunnelling, diffusion or count of equivalent paths. Where two fragments meet, a constant is per site, and is to be multiplied by both coverages. The adsorbate's atoms vibrate harmonically on a rigid slab, with imaginary modes and those under 50 cm⁻¹ raised to that, which understates the entropy of what is loosely bound.", "°C": [200, 300, 400], "forward": {"rev-vdW-DF2_zero_point_change_to_the_top_eV": -0.23, "rev-vdW-DF2_prefactor_over_the_top_at_300_°C_per_s": "1.0e+12", "log10_rate_constant_per_s": {"rev-vdW-DF2": [7.3, 8.1, 8.8], "r²SCAN+rVV10": [7.9, 8.7, 9.2], "optB88-vdW": [6.2, 7.2, 8.0], "RPBE": [0.2, 2.3, 3.8], "range": [7.7, 6.4, 5.4], "range_without_RPBE": [1.7, 1.5, 1.2]}}, "backward": {"rev-vdW-DF2_zero_point_change_to_the_top_eV": 0.02, "rev-vdW-DF2_prefactor_over_the_top_at_300_°C_per_s": "4.6e+12", "log10_rate_constant_per_s": {"rev-vdW-DF2": [6.4, 7.5, 8.3], "r²SCAN+rVV10": [5.6, 6.9, 7.8], "optB88-vdW": [6.2, 7.4, 8.2], "RPBE": [7.0, 8.0, 8.7], "range": [1.4, 1.1, 0.9], "range_without_RPBE": [0.8, 0.6, 0.5]}}, "from_the_gas": {"about": "Of an ideal gas that is trapped at every collision, and then either leaves or takes this step, on 15 sites a nm².", "collisions_per_site_and_s_at_10_Pa": [7700.0, 7000.0, 6400.0], "log10_chance_per_collision": {"rev-vdW-DF2": [0.0, 0.0, 0.0], "r²SCAN+rVV10": [0.0, 0.0, 0.0], "optB88-vdW": [0.0, 0.0, 0.0], "RPBE": [-13.7, -12.2, -11.2], "range": [13.7, 12.2, 11.2], "range_without_RPBE": [0.0, 0.0, 0.0]}}}, "in_rev-vdW-DF2": {"apart": {"cyclo[CH2CH2CH2CH2CH2CH2CHCH]*": "C to 2 Rh (×2); H to 1 Rh (×2)", "cyclo[CH2CH2CH2CHCH2CH2CHCH]*": "C to 2 Rh; C to 1 Rh (×2); H to 1 Rh", "H*": "H to 2 Rh"}, "along_the_path": {"before": {"eV_against_the_top_on_the_structures_mesh": -0.45, "parting_C14–H16_Å": 1.13, "bonded": "C to 2 Rh (×2); H to 1 Rh (×2)"}, "top": {"eV_against_the_top_on_the_structures_mesh": 0.0, "parting_C14–H16_Å": 1.61, "bonded": "C to 2 Rh; C to 1 Rh (×2); H to 2 Rh"}, "after": {"eV_against_the_top_on_the_structures_mesh": -0.29, "parting_C14–H16_Å": 2.7, "bonded": "C to 2 Rh; C to 1 Rh (×2); H to 3 Rh; H to 1 Rh"}}, "at_the_top": {"bonds_to_the_slab_Å": {"C1–Rh(s)": [2.29, 2.37], "C3–Rh(s)": [2.11], "C14–Rh(s)": [2.23], "H16–Rh(s)": [1.69, 1.81]}, "own_bonds_Å": {"C1–C3": 1.45, "C3–C5": 1.52, "C5–C8": 1.54, "C8–C11": 1.54, "C11–C14": 1.54, "C14–C17": 1.52, "C1–C20": 1.52, "C17–C20": 1.53}, "bader_charge_e": -0.14, "bader_charges_e": {"C1": -0.17, "C3": -0.1, "C5": 0.05, "C8": 0.03, "C11": 0.04, "C14": -0.11, "C17": 0.04, "C20": 0.05}, "work_function_eV": {"clean": 5.37, "with_it": 4.24}, "d_band_centre_of_the_bonded_atoms_when_clean_eV": -1.7, "largest_move_of_a_slab_atom_Å": 0.19, "wavenumbers_cm-1": "480i 71 83 102 172 177 211 253 266 295 330 381 399 456 500 543 593 698 729 754 782 816 832 857 863 934 955 959 996 1016 1049 1084 1108 1122 1145 1161 1178 1217 1238 1248 1261 1283 1292 1306 1330 1345 1346 1364 1373 1402 1403 1429 1541 2535 2570 2615 2663 2874 2875 2879 2889 2903 2942 2947 2954 2966", "structure_Å": "C1 0.00 0.00 1.98; H2 0.84 -0.74 1.80; C3 -1.27 -0.69 2.06; H4 -1.16 -1.81 1.96; C5 -2.32 -0.37 3.11; H6 -3.06 -1.19 3.07; H7 -1.85 -0.43 4.11; C8 -3.13 0.93 3.01; H9 -3.95 0.85 3.74; H10 -3.64 0.96 2.01; C11 -2.49 2.32 3.23; H12 -3.32 3.04 3.17; H13 -2.11 2.36 4.28; C14 -1.36 2.85 2.34; H15 -1.46 3.96 2.30; H16 -1.64 1.75 1.20; C17 0.05 2.51 2.77; H18 0.27 3.07 3.70; H19 0.79 2.92 2.04; C20 0.37 1.04 3.03; H21 1.45 0.96 3.20; H22 -0.12 0.74 3.98; Rh(s) -1.39 0.27 0.18; Rh(s) 1.34 0.29 0.05; Rh(s) -1.44 3.03 0.11"}}, "notes": ["No barrier was sought between the gas and its adsorbed state."], "run_times": ["a search for a fragment's poses with the learned potential PET-MAD (102 atoms): 913 s on 16 vCPUs (AMD EPYC).", "a search for a step's saddles with the learned potential PET-MAD (102 atoms): 1,480 s on 16 vCPUs (Intel Xeon).", "rev-vdW-DF2 search for a saddle and its ends in our DFT code, with the learned potential PET-MAD choosing the steps, 2 runs (102 atoms): 795 to 994 s each on 16 vCPUs (AMD EPYC, Intel Xeon).", "rev-vdW-DF2 relaxation of a slab in our DFT code (80 atoms): 67 s on 16 vCPUs (Intel Xeon).", "rev-vdW-DF2 single point on a slab in our DFT code, with a search for lower electronic states, 3 runs (80 to 102 atoms): 36 to 928 s each on 16 vCPUs (AMD EPYC, Intel Xeon).", "r²SCAN+rVV10 single point on a slab in our DFT code, with a search for lower electronic states, 2 runs (80 to 102 atoms): 157 to 319 s each on 16 vCPUs (AMD EPYC).", "optB88-vdW single point on a slab in our DFT code, with a search for lower electronic states, 2 runs (80 to 102 atoms): 65 to 129 s each on 16 vCPUs (AMD EPYC, Intel Xeon).", "RPBE single point on a slab in our DFT code, with a search for lower electronic states, 2 runs (80 to 102 atoms): 62 to 153 s each on 16 vCPUs (AMD EPYC, Intel Xeon).", "searches for saddles and their ends with a learned potential, and not DFT (102 atoms): 7 s on one shared H100.", "rev-vdW-DF2 force constants of an adsorbate by finite differences in our DFT code, 4 runs (102 atoms): 551 to 1,418 s each on 16 vCPUs (AMD EPYC, Intel Xeon)."]}